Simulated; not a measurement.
{"formula": "UOF4", "space_group": "R3m", "property": "Seebeck coefficient against doping and temperature", "of": {"carriers": "holes"}, "method": {"name": "Boltzmann equation at a constant relaxation time, on r²SCAN's bands with spin–orbit coupling", "program": "The DFT code and BoltzTraP2 26.3.1", "known_error": "In our only tests with gaps over 1 eV in r²SCAN, on three oxides and TiCoSb, whose gaps reach 2.2 eV, it fell short of all 14 measured coefficients, typically by a third."}, "notes": ["BoltzTraP2 interpolated the bands from 26 k-points that symmetry leaves distinct, and misses further points near the edges by about 2 meV.", "Each mass is that of one parabolic band with as many holes and the same conductivity or Seebeck coefficient.", "The values without an axis are for grains of all orientations side by side.", "While one sign of carrier conducts, the coefficient depends on how the relaxation time changes with energy, and not on its length. The second set of values has scattering in proportion to the density of states, which in doped crystals missed measurements by more, nearly always falling short, and sometimes had the wrong sign.", "Doping only moves the Fermi level in the static crystal's bands, which is crude at 10²¹ per cm³. Phonon drag and polarons are left out, and whether the crystal can be so doped or so heated isn't calculated.", "The remaining notes are on the crystal's structure and ground state.", "Where empty 5f levels set the gap, that in r²SCAN can be far narrower than a hybrid functional's, and we haven't tested it against measurement.", "With spin–orbit coupling a gap in r²SCAN is usually too narrow, so it needn't be nearer the real one than the gap without."], "caution": "Some of these results are doubtful; see the notes after them.", "structure": {"cell": {"a": 13.348, "c": 5.68}, "sites": [["U", "9b", 0.1379, 0.8621, 0], ["O", "9b", 0.196, 0.804, 0.2012], ["F", "9b", 0.0748, 0.9252, 0.7718], ["F", "9b", 0.0774, 0.9226, 0.261], ["F", "18c", 0.0912, 0.3801, 0.7485]], "relaxed_in": "r²SCAN", "starting_structure": "a measured one from the Crystallography Open Database"}, "values": {"net_doping_per_cm3": [1e+18, 1e+19, 1e+20, 1e+21], "seebeck_coefficient_microvolt_per_K": {"300 K": [832, 634, 435, 237], "600 K": [867, 669, 470, 270], "900 K": [883, 685, 486, 286]}, "seebeck_coefficient_with_scattering_by_density_of_states_microvolt_per_K": {"300 K": [834, 636, 438, 240], "600 K": [888, 690, 492, 293], "900 K": [921, 723, 525, 326]}, "seebeck_coefficient_by_axis_microvolt_per_K": {"a": {"300 K": [818, 619, 420, 220], "600 K": [852, 653, 455, 254], "900 K": [877, 678, 480, 280]}, "c": {"300 K": [855, 656, 458, 262], "600 K": [885, 687, 488, 288], "900 K": [889, 691, 492, 291]}}, "conductivity_over_relaxation_time_1e18_per_ohm_m_s": {"300 K": [0.00064, 0.0064, 0.063, 0.62], "600 K": [0.00051, 0.0051, 0.051, 0.5], "900 K": [0.00043, 0.0043, 0.043, 0.42]}, "conductivity_over_relaxation_time_by_axis_1e18_per_ohm_m_s": {"a": {"300 K": [0.00058, 0.0058, 0.058, 0.55], "600 K": [0.00041, 0.0041, 0.04, 0.39], "900 K": [0.00032, 0.0032, 0.032, 0.31]}, "c": {"300 K": [0.00075, 0.0075, 0.075, 0.74], "600 K": [0.00072, 0.0072, 0.072, 0.71], "900 K": [0.00064, 0.0064, 0.064, 0.63]}}, "fermi_level_below_the_valence_band_top_eV": {"300 K": [-0.2, -0.14, -0.08, -0.02], "600 K": [-0.44, -0.32, -0.2, -0.08], "900 K": [-0.69, -0.51, -0.33, -0.15]}, "conductivity_mass_in_electron_masses": {"300 K": [44, 44, 44, 46], "600 K": [55, 55, 55, 57], "900 K": [66, 66, 66, 67]}, "seebeck_mass_in_electron_masses": {"300 K": [14, 14, 14, 13], "600 K": [9.0, 9.0, 9.0, 8.6], "900 K": [6.8, 6.8, 6.8, 6.5]}, "highest_power_factor_over_relaxation_time_1e10_W_per_m_K2_s": {"300 K": 3.5, "600 K": 3.6, "900 K": 3.4}, "doping_at_that_power_factor_per_cm3": {"300 K": 1e+21, "600 K": 1e+21, "900 K": 1e+21}, "seebeck_coefficient_at_that_power_factor_microvolt_per_K": {"300 K": 237, "600 K": 270, "900 K": 286}, "gap_of_these_bands_eV": 2.42}, "ground_state": {"method": "r²SCAN", "program": "dft", "energy_above_hull_meV_per_atom": 27, "magnetic_order": "none"}, "notes_on_the_results": {"notes": ["The holes are so heavy that they may hop rather than move in bands, which the calculation assumes.", "The bands have a gap of 2.42 eV, against a gap of 2.87 eV without spin–orbit coupling. r²SCAN puts empty f bands too low and filled ones too high, so these results would be unreliable if the narrow f bands of U lay near a band edge, which this calculation doesn't tell.", "Within 0.3 eV of their top, the valence bands have maxima at the zone-boundary point k = (0.5, 0, 0.5) (one valley, in one spin–orbit branch), at the zone-boundary point k = (0, 1, 0.5) (one valley, shared by 3 bands of one spin, 0.02 eV lower), at Γ (one valley, in one spin–orbit branch, 0.03 eV lower), at the zone-boundary point k = (0, 1, 0.5) (one valley, in one spin–orbit branch, 0.11 eV lower) and further off at other points. Here k is in the reciprocal axes of the conventional cell. Valleys with a barrier of under 15 meV between them count as one. Where the coupling parts the spins, a valley that is named for a point may lie beside it.", "The highest power factor is sought among the dopings of 10¹⁷ to 10²¹ per cm³ that give the coefficient the carriers' own sign, and leave the Fermi level within 0.5 eV of the gap. At 300, 600 and 900 K it is still rising at one of those limits."]}, "run_times": {"this_property": ["r²SCAN+SOC single point with band energies, 2 runs (18 atoms, 36 k-points): 14 s (bands at 26 k-points) and 16 s (bands at 36 k-points) on 16 vCPUs (AMD EPYC).", "BoltzTraP2, band interpolation and Boltzmann transport (18 atoms, 36 bands, 26 irreducible k-points): 6 s on 4 vCPUs (AMD EPYC).", "BoltzTraP2, band interpolation and search for valleys (18 atoms, 36 bands, 26 irreducible k-points): 2 s on 4 vCPUs (AMD EPYC).", "Together these used 8.5 vCPU-minutes."]}}